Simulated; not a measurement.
{"formula": "Na3AsBr6", "space_group": "P2_1/c", "property": "spin–orbit splittings at the band edges", "method": {"name": "r²SCAN with spin–orbit coupling", "program": "dft", "known_error": "In our tests on 11 semiconductors with no atom heavier than tellurium, r²SCAN's split-off energies were typically 5% under the measured ones (in Carrier and Wei, arXiv:cond-mat/0403409), while its gaps are usually too narrow, and its spin splittings have had only one test against measurement (Sakano et al., arXiv:1205.3005)."}, "notes": ["The bands, and so the gap, were made self-consistent with spin–orbit coupling, with no atom moved.", "The crystal has an inversion, which with time reversal keeps every level twofold, so no band's spins are split.", "Coordinates of k are in the reciprocal axes of the conventional cell.", "The remaining notes are on the crystal's structure and ground state.", "The gap of a halide in r²SCAN+rVV10 is typically 25 to 35% too narrow, by our tests."], "structure": {"cell": {"a": 6.944, "b": 7.539, "c": 12.434, "beta": 123.35}, "sites": [["Na", "2a", 0, 0, 0], ["Na", "4e", 0.2045, 0.0996, 0.7453], ["As", "2d", 0.5, 0, 0.5], ["Br", "4e", 0.1193, 0.1749, 0.4317], ["Br", "4e", 0.2661, 0.6975, 0.4272], ["Br", "4e", 0.4096, 0.0501, 0.2639]], "relaxed_in": "r²SCAN+rVV10", "starting_structure": "a calculated one from the Alexandria database"}, "values": {"r²SCAN_gap_without_the_coupling_eV": 3.19, "r²SCAN_gap_with_the_coupling_eV": 3.12, "valence_top_at": "near k = (0.02, 0.21, 0.37)", "conduction_bottom_at": "zone-boundary point k = (0.5, 0, 0)", "valence_spin_splitting_meV": 0, "valence_spin_splitting_coefficient_α_eV_Å": 0, "conduction_spin_splitting_meV": 0, "conduction_spin_splitting_coefficient_α_eV_Å": 0}, "ground_state": {"method": "r²SCAN+rVV10", "program": "dft", "energy_above_hull_meV_per_atom": 43, "magnetic_order": "none"}, "notes_on_the_results": {"notes": ["Without the coupling, neither edge is a threefold level that lies clear of the other bands, so no split-off energy is given."]}, "run_times": {"this_property": ["r²SCAN single point (20 atoms, 24 k-points): 13 s on 4 vCPUs (Intel Xeon).", "r²SCAN single point (20 atoms, 72 k-points): 10 s on 16 vCPUs (Intel Xeon).", "r²SCAN single point with band energies, 3 runs (20 atoms, 24 k-points): from 11 s (bands at 25 k-points) to 15 s (bands at 55 k-points) on 16 vCPUs (Intel Xeon), summing to 38 s.", "r²SCAN+SOC single point with band energies (20 atoms, 24 k-points, with a search for the band edges over many further k-points): 33 s on 16 vCPUs (Intel Xeon).", "Together these used 22 vCPU-minutes."]}}